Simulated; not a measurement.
{"formula": "ZnCrF6", "space_group": "R-3", "property": "refractive index and optical absorption", "method": {"name": "r²SCAN+U by independent particles, moved to HSE06's gap, without excitons, local fields, phonons or spin–orbit coupling", "program": "dft", "known_error": "We have no test on magnets, and in our tests on 54 other crystals with direct gaps over 1.2 eV, it missed the refractive index measured below the gap by 3% on average."}, "notes": ["The onsets share the error of HSE06's gap. In our tests on 44 magnetic insulators of 3d metals, HSE06 missed the measured gap, mostly an edge of absorption, by 0.7 eV on average, and was usually too wide.", "The remaining notes are on the crystal's structure and ground state.", "In our tests on five chlorides and bromides, the gap in r²SCAN with a U was up to 1.5 eV too narrow. We have tested no fluoride, whose gap may be several eV too narrow.", "r²SCAN+U can choose the wrong magnetic order, or give one to a crystal that really has none."], "caution": "Some of these results are doubtful; see the notes after them.", "structure": {"cell": {"a": 4.98, "c": 13.337}, "sites": [["Zn", "3a", 0, 0, 0], ["Cr", "3b", 0, 0, 0.5], ["F", "18f", 0.0198, 0.3843, 0.2462]], "relaxed_in": "r²SCAN+U (U = 1 eV on Cr)", "starting_structure": "a calculated one from the Materials Project"}, "values": {"refractive_index_at_long_wavelengths": 1.65, "electronic_permittivity": 2.72, "refractive_index_at_589_nm": 1.68, "refractive_index_at_589_nm_by_polarisation": {"across c": 1.68, "along c": 1.69}, "birefringence_at_long_wavelengths": 0.013, "birefringence_at_589_nm": 0.016, "abbe_number": 24, "onset_of_direct_absorption_at_1_per_μm_eV": 3.23, "onset_above_band_gap_eV": 0.14, "onset_of_direct_absorption_at_10_per_μm_eV": 4.99, "direct_absorption_at_589_nm_per_μm": 0, "efficiency_of_an_ideal_solar_cell_0.5_μm_thick_by_direct_absorption_percent": 1.8}, "ground_state": {"method": "r²SCAN+U", "program": "dft", "energy_above_hull_meV_per_atom": 0, "magnetic_order": "ferromagnetic"}, "notes_on_the_results": {"notes": ["Every transition is moved up by 2.11 eV, which makes the least direct gap 3.20 eV, as in HSE06. The band gap in HSE06 is 3.09 eV, and without phonons nothing is absorbed between the two.", "The transition across r²SCAN+U's least direct gap, at Γ, is forbidden or nearly so: its Kane energy 2|p|²/m is under 0.01 eV. No transition at that point up to 3.0 eV higher has a mean Kane energy of 1 eV.", "The polarisations' onsets lie close together: their spread, from where one reaches 1 per μm to where all do, is 0.02 eV.", "Up to 10 eV, the mean ε₂, smoothed, has 7 peaks, of which the lowest in energy and the most prominent are 0.39 at 3.4 eV, 1.8 at 5.2 eV, 3.3 at 7.2 eV and 4.2 at 8.3 eV.", "Sunlight (AM1.5G) offers 1.4 mA/cm² above the band gap of 3.09 eV, of which a film 500 nm thick on a mirror, with no reflection at its front, absorbs 0.7 by direct transitions. With only the radiative loss of a perfect absorber with that gap, a film's efficiency would be 1.8%. That is as uncertain as the absorption near the edge.", "The shift exceeds the gap that it corrects, so the strength of the absorption near the edge is uncertain. Where that absorption is strong, the index is uncertain too, even at long wavelengths. In a magnet one shift for all transitions is crude, and those within an ion's own shell, which colour many such crystals, are missing."]}, "run_times": {"this_property": ["HSE06 single point with band energies (8 atoms, 81 k-points, bands at 3 k-points, spin-polarised): 18 s on 16 vCPUs (AMD EPYC).", "r²SCAN+U single point with independent-particle optics, 2 runs (8 atoms, 8×8×8 k-mesh, spin-polarised): 37 s (1 k-point for the optics, 16 empty bands) and 12 min (28 empty bands) on 4 vCPUs (AMD EPYC).", "Together these used 57 vCPU-minutes."]}}